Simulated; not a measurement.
{"formula": "La3RhCu2In3", "space_group": "P-62m", "property": "Bader charges", "method": {"name": "r²SCAN, with Bader's analysis of the density", "program": "our DFT code", "known_error": "In our tests on over 100 crystals, our DFT code's and VASP's mean charges of an element differed by 0.01 e in the median, and by about 0.3 e at most, in perchlorates, where our DFT code's match a calculation with all the electrons."}, "notes": ["A Bader charge is not an oxidation state: in a salt it's usually smaller, and in an alloy it also counts how the atoms share the space.", "Our own script averages the atoms' charges, and gives any maximum of the density on a bond between two like atoms of a non-metal or metalloid to those atoms.", "Electrons between the atoms, as in an electride, count as an atom's unless the density has a maximum there."], "structure": {"cell": {"a": 7.445, "c": 4.407}, "sites": [["La", "3f", 0.4096, 0, 0], ["Rh", "1a", 0, 0, 0], ["Cu", "2d", "1/3", "2/3", 0.5], ["In", "3g", 0.7579, 0, 0.5]], "relaxed_in": "r²SCAN", "starting_structure": "a calculated one from the Open Quantum Materials Database"}, "values": {"mean_charges_e": {"La": 1.32, "Rh": -1.2, "Cu": -0.95, "In": -0.28}, "mean_basin_volumes_Å3": {"La": 23.8, "Rh": 23.0, "Cu": 22.0, "In": 24.4}}, "ground_state": {"method": "r²SCAN", "program": "our DFT code", "energy_above_hull_meV_per_atom": 42, "magnetic_order": "none"}, "run_times": {"this_property": ["Our DFT code, r²SCAN single point with Bader charges (9 atoms, 539 k-points): 39 s on 4 vCPUs (AMD EPYC)."]}}